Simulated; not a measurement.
{"formula": "Y2CuSn2", "space_group": "C2/m", "property": "relaxed structure and formation energy", "method": {"name": "r²SCAN", "program": "dft", "known_error": "On alloys and other crystals with few anions or none in our tests, it missed measured formation enthalpies by 0.05 eV per atom and volumes by 1.5% on average. Its competing phases and elements may have used any of our builds. Put on one zero, their energies agreed within 0.13 meV per atom in nine of ten, but about one magnetic run in fifty ended in another state."}, "notes": ["The values with spin–orbit coupling rest on a further run, with no atom moved and the spins started along c. All the others leave it out.", "The hull is built from a list of measured and predicted phases of these elements, in the same method. Most of those were relaxed by a learned potential and then loosely by DFT, which in a few left the potential's cell as it was.", "In our tests the cohesive energies of 22 transition metals missed by 0.4 eV per atom on average, and a compound carries its elements' errors in proportion.", "The states at the Fermi level are averaged over about 0.1 eV.", "A label such as Y1 counts that element's sites, in the structure's order.", "The formation energy is relative to hcp Y (ferromagnetic in r²SCAN, unlike the real metal; the moments lower that metal by about 40 meV per Y atom), fcc Cu and grey Sn.", "Our list of phases has no other structure of this formula, so none was compared.", "r²SCAN puts grey tin, the reference for Sn, about 0.1 eV per atom too far below white tin, the metal (against the real difference in Mehl et al., arXiv:2010.07168). So a metal's formation energy can be about 0.1 eV too high for each Sn atom, as our fit to measured intermetallics also finds, with a wide scatter. That changes its energy above the hull only where elemental Sn is a competing phase.", "r²SCAN can give a metal moments that are too large, or that the real one lacks, and can choose the wrong order."], "caution": "Some of these results are doubtful; see the notes after them.", "structure": {"cell": {"a": 11.1, "b": 4.438, "c": 10.863, "beta": 117.16}, "sites": [["Y", "4i", 0.0038, 0, 0.3309], ["Y", "4i", 0.1841, 0, 0.1073], ["Cu", "4i", 0.2895, 0, 0.6579], ["Sn", "4i", 0.344, 0, 0.4329], ["Sn", "4i", 0.4716, 0, 0.1198]], "relaxed_in": "r²SCAN", "before_relaxation": {"source": "a guess, made by putting other elements into a known structure and scaling its cell", "space_group": "C2/m", "cell": {"a": 11.132, "b": 4.524, "c": 10.725, "beta": 117.92}, "sites": [["Y", "4i", 0.0026, 0, 0.3204], ["Y", "4i", 0.1868, 0, 0.1009], ["Cu", "4i", 0.2765, 0, 0.6508], ["Sn", "4i", 0.3698, 0, 0.4361], ["Sn", "4i", 0.4739, 0, 0.107]]}}, "values": {"formation_energy_eV_per_atom": -0.692, "energy_above_hull_meV_per_atom": 58, "cohesive_energy_eV_per_atom": 4.42, "band_gap_eV": 0.0, "states_at_fermi_level_per_eV_per_atom": 0.42, "unenhanced_sommerfeld_coefficient_mJ_per_K2_per_mol_of_atoms": 0.99, "density_g_per_cm3": 6.68, "volume_Å3_per_atom": 23.81, "magnetic_order": "ferromagnetic", "kind_of_order_is_decided_in_this_method": false, "net_moment_μB_per_formula_unit": 0.51, "formation_energy_with_spin_orbit_eV_per_atom": -0.693, "band_gap_with_spin_orbit_eV": 0.0, "states_at_fermi_level_with_spin_orbit_per_eV_per_atom": 0.42, "dimensions_of_bonding": 3, "is_polar": false, "nearest_neighbours_Å": {"Cu–Sn": 2.6, "Y–Sn": 3.09}, "neighbours": {"Y1": "7 Sn at 3.09 to 3.42 Å, 4 Cu (2 at 3.15, 1 at 3.31 and 1 at 3.52 Å) and 2 Y at 3.71 and 3.79 Å", "Y2": "6 Sn at 3.13 to 3.29 Å, 2 Cu at 3.29 Å and 6 Y at 3.67 to 3.95 Å", "Cu": "4 Sn (2 at 2.60, 1 at 2.65 and 1 at 2.77 Å) and 6 Y at 3.15 to 3.52 Å", "Sn1": "3 Cu (2 at 2.60 and 1 at 2.77 Å), 1 Sn at 3.08 Å and 6 Y at 3.15 to 3.42 Å", "Sn2": "1 Cu at 2.65 Å, 1 Sn at 2.94 Å and 7 Y at 3.09 to 3.29 Å"}, "shortest_distances_of_other_pairs_Å": {"Cu–Cu": 3.84}, "lowest_mixture_of_other_formulas": [{"formula": "YCuSn", "space_group": "F-43m", "share_of_atoms": 0.6, "formation_energy_eV_per_atom": -0.681, "structure_is_from": "our own calculations"}, {"formula": "YSn", "space_group": "Cmcm", "share_of_atoms": 0.4, "formation_energy_eV_per_atom": -0.853, "structure_is_by_analogy": true}], "energy_above_that_mixture_meV_per_atom": 58}, "notes_on_the_results": {"notes": ["DFT reaches this structure both by itself and after a learned potential has taken the relaxation's first steps. No distortion of lower symmetry was looked for, except any that an order of spins or orbitals brings, so the crystal may be unstable against one.", "A rougher run with slight opposed spins ended close enough in energy to parallel spins that those may not be the lowest, so the kind of order isn't decided."]}, "run_times": {"relaxation_and_ground_state": ["The learned potential PET-MAD, first guess at the structure, which DFT may not use (10 atoms): 11 s on 4 vCPUs (AMD EPYC).", "r²SCAN single point, 3 runs (10 atoms): from 10 s (128 k-points, light settings) to 26 s (50 k-points, spin-polarised) on 4 vCPUs (AMD EPYC), summing to 56 s.", "r²SCAN single point, 11 runs: from 9 s (10 atoms, 128 k-points, spin-polarised, light settings) to 60 s (20 atoms, 96 k-points, spin-polarised, light settings) on 16 vCPUs (AMD EPYC), summing to 4.4 min.", "r²SCAN relaxation, 3 runs (10 atoms): from 14 s (196 k-points, 5 steps) to 27 s (196 k-points, spin-polarised, 5 steps) on 16 vCPUs (AMD EPYC), summing to 60 s.", "r²SCAN single point with band energies (10 atoms, 450 k-points, bands at 278 k-points, spin-polarised): 52 s on 16 vCPUs (AMD EPYC).", "r²SCAN single point with density of states (10 atoms, 100 k-points, 800-point k-mesh for the density of states, spin-polarised): 26 s on 16 vCPUs (AMD EPYC).", "r²SCAN+SOC single point with density of states (10 atoms, 100 k-points, 800-point k-mesh for the density of states): 79 s on 16 vCPUs (AMD EPYC).", "Together these used 2.2 vCPU-hours."]}}